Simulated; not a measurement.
{"formula": "Hg2HfCl5", "space_group": "P-1", "property": "orbital make-up of the electronic states", "method": {"name": "r²SCAN+rVV10, with Löwdin's projections of the states", "program": "our DFT code", "known_error": "In our tests on 61 crystals, our DFT code and VASP agreed within 0.05 eV on a centre and 1 point on a share nine times in ten, but another choice of orbitals often changes a share by 10 to 60% of itself, and typically moves a centre by 0.1 eV, or by 0.3 for an early metal's d and 0.7 for a metal's p."}, "notes": ["Our DFT code projects the states on free atoms' orbitals, made orthogonal by Löwdin's method, and our own script averages over energy, so counts and shares are approximate.", "A shell's centre is the mean energy of the middle 80% of its filled states, over all its element's atoms, and its marks are the means around their 10% and 90% points. Its count includes its share of the bonds, so a formally empty shell has one too.", "Energies are from the Fermi level, and states are counted down to −17 eV. A shell may have gaps between its marks, so its centre is a mean and needn't be a level. Weight in a distant band can pull a mark far out, and the centre too.", "Densities of states are of both spins, and are converged to about 5%, except beside narrow peaks and in dips. Those at the Fermi level are averaged over about 0.1 eV, so beside a steep edge they take in its tail.", "These states are calculated without spin–orbit coupling, which would split Hf 5d and Hg 5d."], "caution": "Some of these results are doubtful; see the notes after them.", "values": {"filled_shells": {"Hg 5d": {"electrons_per_atom": 10.0, "centre_eV": -6.38, "lower_mark_eV": -7.6, "upper_mark_eV": -5.5}, "Hf 5d": {"electrons_per_atom": 2.4, "centre_eV": null, "lower_mark_eV": null, "upper_mark_eV": -3.1}, "Cl 3p": {"electrons_per_atom": 5.4, "centre_eV": -3.56, "lower_mark_eV": -5.4, "upper_mark_eV": -2.3}}, "states_at_the_fermi_level_per_eV_per_atom": 0.062, "mean_states_per_eV_per_atom_in_ranges_from_the_fermi_level": {"−1.5 to 0 eV": 0.082, "−0.3 to 0 eV": 0.065, "0 to 0.3 eV": 0.059, "0 to 1.5 eV": 0.064}, "shares_at_the_fermi_level_percent": {"Cl 3p": 14, "Hf 5d": 3, "Hg 5d": 3, "the rest": 80}, "states_at_the_fermi_level_per_eV_per_atom_of_its_element": {"Hg 5d": 0.008, "Hf 5d": 0.016, "Cl 3p": 0.014}}, "structure": {"cell": {"a": 5.072, "b": 6.236, "c": 8.254, "alpha": 97.87, "beta": 104.19, "gamma": 113.93}, "sites": [["Hg", "2i", 0.255, 0.4768, 0.5473], ["Hf", "1a", 0, 0, 0], ["Cl", "1d", 0.5, 0, 0], ["Cl", "2i", 0.0895, 0.9427, 0.2907], ["Cl", "2i", 0.266, 0.4334, 0.1244]], "relaxed_in": "r²SCAN+rVV10", "starting_structure": "a calculated one from the Alexandria database"}, "ground_state": {"method": "r²SCAN+rVV10", "program": "our DFT code", "energy_above_hull_meV_per_atom": 82, "magnetic_order": "none"}, "notes_on_the_results": {"notes": ["Part of Hf 5d lies far down, among the s bands, which pull its lower mark down to −15.8 eV, and can pull its centre too, which comes out at −5.75 eV, so neither is given as a value.", "Within 1.5 eV of the Fermi level the density of states, per eV and atom and averaged over about 0.1 eV, is highest (0.12) at −0.90 eV. It stays above half of that from −1.33 to +0.03 eV. Within 1.5 eV of the Fermi level it is lowest (0.031) at the lower end of that range.", "The rest of the states lies in shells that aren't named, such as most elements' outer s, or in no orbital, as between the atoms. At the Fermi level it is so large that the named shells are a poor description. Most metals' empty p shells aren't projected on, so their neighbours' counts and shares take in part of that weight.", "The remaining notes are on the crystal's structure and ground state.", "The crystal's relaxation began in space group P1 with 8 atoms in the primitive cell, and ended within 0.03 Å of the higher symmetry of space group P-1."]}, "run_times": {"this_property": ["Our DFT code, r²SCAN+rVV10 single point with density of states (8 atoms, 280 k-points, 1,620-point k-mesh for the density of states): 56 s on 16 vCPUs (AMD EPYC)."]}}